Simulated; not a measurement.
{"formula": "YAgSe2", "space_group": "P-42_1m", "property": "electronic permittivity and Born charges", "method": {"name": "HSE06 perturbation theory, with the ions held, on the structure from r²SCAN", "program": "dft", "known_error": "In our tests of HSE06 on 19 crystals without moments, the electronic permittivity was typically 2% from the measured one, and at worst 35% too low."}, "notes": ["The indices and the reflectance, at normal incidence, hold well below the gap and above the vibrations, and the polarisability is by Clausius and Mossotti's relation. A single permittivity is a mean over directions, and the single index and the reflectance follow from the mean electronic permittivity. The principal indices are listed lowest first, and the birefringence is their spread.", "Tensors have x along a and y in the plane of a and b, and a Born tensor is that of the atom at its site's listed position, with a row for each direction of the field.", "The structure's stability wasn't tested in HSE06.", "The remaining notes are on the crystal's structure and ground state.", "r²SCAN puts Cu's and Ag's filled d levels too high, so such a compound's gap is typically 0.6 to 1.1 eV too narrow, and can close."], "caution": "Some of these results are doubtful; see the notes after them.", "structure": {"cell": {"a": 6.781, "c": 4.281}, "sites": [["Ag", "2a", 0, 0, 0], ["Y", "2c", 0, 0.5, 0.2171], ["Se", "4e", 0.2015, 0.7015, 0.7245]], "relaxed_in": "r²SCAN", "starting_structure": "a calculated one from the Alexandria database"}, "values": {"electronic_permittivity": 7.33, "refractive_index": 2.71, "principal_refractive_indices": [2.625, 2.748, 2.748], "birefringence": 0.123, "reflectance_below_the_gap": 0.212, "electronic_polarisability_Å3_per_formula_unit": 15.9, "electronic_permittivity_tensor": [[7.55, 0, 0], [0, 7.55, 0], [0, 0, 6.89]], "born_charges_e": [{"site": "Ag", "mean": 1.03, "tensor": [[1.14, 0.08, 0], [-0.08, 1.14, 0], [0, 0, 0.81]]}, {"site": "Y", "mean": 4.2, "tensor": [[4.15, -0.22, 0], [-0.22, 4.15, 0], [0, 0, 4.31]]}, {"site": "Se", "mean": -2.62, "tensor": [[-2.64, -0.82, -0.11], [-0.82, -2.64, -0.11], [-0.04, -0.04, -2.56]]}]}, "ground_state": {"method": "r²SCAN", "program": "dft", "energy_above_hull_meV_per_atom": 0, "magnetic_order": "none"}, "notes_on_the_results": {"notes": ["Those differ slightly, which adds to the error of any difference between the runs, and can by itself fail a check.", "The field's k-mesh was a little too coarse. So HSE06's response is corrected by two thirds of the change that r²SCAN shows from that mesh to a converged one, since HSE06's electronic permittivity changed by about that share in our tests. Uncorrected, the mean electronic permittivity is 7.14.", "Where the gap without exact exchange is narrow or closed, as it is here, HSE06's electronic permittivity can be far off."]}, "run_times": {"this_property": ["HSE06 single point (8 atoms, 48 k-points): 25 s on 16 vCPUs (Intel Xeon).", "HSE06 DFPT permittivity and Born charges with their ground state (8 atoms, 48 k-points): 18 min on 16 vCPUs (Intel Xeon).", "r²SCAN DFPT permittivity and Born charges with their ground state (8 atoms, 48 k-points): 3.8 min on 4 vCPUs (Intel Xeon).", "r²SCAN DFPT permittivity and Born charges with their ground state (8 atoms, 128 k-points, further k-points of its own for the field's response): 43 s on 16 vCPUs (AMD EPYC).", "Together these used 5.2 vCPU-hours."]}}